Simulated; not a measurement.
{"formula": "Li2Sn(OH)6", "space_group": "P2_1/c", "property": "dielectric response", "method": {"name": "r²SCAN perturbation theory, at 0 K", "program": "dft"}, "notes": ["Harmonic stretches of bonds to H lie several per cent above the real ones.", "Any group that turns in the real crystal, and would add to the static permittivity, is held here in one orientation.", "The indices and the reflectance, at normal incidence, hold well below the gap and above the vibrations, and the polarisability is by Clausius and Mossotti's relation. A single permittivity is a mean over directions, and the single index and the reflectance follow from the mean electronic permittivity. The principal indices are listed lowest first, and the birefringence is their spread.", "Tensors have x along a and y in the plane of a and b, and a Born tensor is that of the atom at its site's listed position, with a row for each direction of the field. An element's sites are numbered in the structure's order.", "The listed frequencies are harmonic, at Γ and transverse, with each degenerate set given once. Stability away from Γ wasn't calculated.", "The values leave out spin–orbit coupling.", "The remaining notes are on the crystal's structure and ground state.", "The gap in r²SCAN is typically 20 to 30% too narrow, by our tests."], "values": {"static_permittivity": 5.64, "electronic_permittivity": 2.63, "ionic_permittivity": 3.01, "refractive_index": 1.62, "principal_refractive_indices": [1.61, 1.619, 1.634], "birefringence": 0.024, "reflectance_below_the_gap": 0.056, "electronic_polarisability_Å3_per_formula_unit": 10.7, "static_permittivity_tensor": [[5.46, 0, -0.56], [0, 5.84, 0], [-0.56, 0, 5.62]], "electronic_permittivity_tensor": [[2.66, 0, -0.02], [0, 2.62, 0], [-0.02, 0, 2.6]], "born_charges_e": [{"site": "Li", "mean": 1.01, "tensor": [[1.05, -0.1, 0.06], [-0.02, 0.93, -0.09], [0, -0.12, 1.05]]}, {"site": "Sn", "mean": 3.72, "tensor": [[3.87, -0.15, 0.08], [-0.02, 3.7, -0.11], [-0.2, 0.02, 3.58]]}, {"site": "O1", "mean": -1.45, "tensor": [[-1.24, -0.14, 0.21], [-0.16, -1.56, 0.19], [0.13, 0.19, -1.55]]}, {"site": "O2", "mean": -1.57, "tensor": [[-1.53, 0.19, 0.12], [0.09, -1.73, -0.18], [0.11, -0.18, -1.44]]}, {"site": "O3", "mean": -1.43, "tensor": [[-1.69, -0.22, -0.12], [-0.15, -1.2, -0.12], [-0.17, -0.16, -1.4]]}, {"site": "H1", "mean": 0.49, "tensor": [[0.31, 0.02, -0.09], [0.04, 0.31, 0.1], [0.09, 0, 0.84]]}, {"site": "H2", "mean": 0.55, "tensor": [[0.23, 0.06, 0.04], [0.15, 1.03, 0.22], [0.04, 0.12, 0.39]]}, {"site": "H3", "mean": 0.54, "tensor": [[0.92, 0.27, -0.26], [0.15, 0.37, -0.06], [-0.1, -0.01, 0.34]]}], "infrared_active_frequencies_cm-1": [83, 87, 125, 179, 199, 219, 227, 232, 242, 277, 278, 297, 300, 325, 329, 339, 351, 466, 467, 481, 492, 494, 500, 540, 546, 548, 560, 592, 631, 771, 786, 904, 928, 933, 966, 983, 1034, 1105, 1106, 3420, 3424, 3458, 3473, 3600, 3606], "permittivity_that_each_adds": [0.0, 0.0, 0.0, 0.03, 0.3, 0.06, 0.31, 0.19, 0.06, 0.04, 0.03, 0.29, 0.0, 0.13, 0.07, 0.01, 0.26, 0.27, 0.03, 0.06, 0.03, 0.0, 0.06, 0.13, 0.12, 0.09, 0.01, 0.15, 0.05, 0.03, 0.0, 0.01, 0.0, 0.0, 0.05, 0.03, 0.03, 0.03, 0.01, 0.02, 0.02, 0.01, 0.0, 0.02, 0.0], "other_optical_frequencies_cm-1": [96, 127, 162, 174, 219, 239, 265, 268, 282, 303, 306, 309, 334, 339, 426, 436, 463, 465, 476, 491, 506, 514, 567, 581, 618, 639, 816, 825, 850, 915, 948, 1006, 1026, 1031, 1096, 1124, 3419, 3421, 3446, 3457, 3596, 3627], "highest_polar_longitudinal_frequency_cm-1": 3633}, "structure": {"cell": {"a": 5.147, "b": 5.412, "c": 9.969, "beta": 113.88}, "sites": [["Li", "4e", 0.4434, 0.2438, 0.8447], ["Sn", "2a", 0, 0, 0], ["O", "4e", 0.0884, 0.2409, 0.8649], ["O", "4e", 0.2393, 0.7288, 0.9532], ["O", "4e", 0.387, 0.0911, 0.1645], ["H", "4e", 0.0565, 0.7425, 0.7349], ["H", "4e", 0.1575, 0.5627, 0.9314], ["H", "4e", 0.5003, 0.18, 0.1213]], "relaxed_in": "r²SCAN", "starting_structure": "a measured one from the Crystallography Open Database"}, "ground_state": {"method": "r²SCAN", "program": "dft", "energy_above_hull_meV_per_atom": 0, "magnetic_order": "none"}, "notes_on_the_results": {"notes": ["Of the 3.01 that the ions add to the mean permittivity, 0.31 comes from the vibration at 227 cm⁻¹ (kinetic energy 74% O and 14% Sn), 0.30 from that at 199 cm⁻¹ (49% O, 30% Sn and 17% Li) and 0.29 from that at 297 cm⁻¹ (57% O, 23% Li and 16% Sn). The polar vibrations' mean frequency, weighted by what each adds and taken over inverse squares, is 309 cm⁻¹.", "The lowest optical vibration's kinetic energy is 63% Sn and 34% O, and the highest one's 94% H.", "The structure's symmetry forbids piezoelectricity."], "on_the_method": {"known_error": "In our tests against measurements, in r²SCAN, electronic permittivities of main-group and closed-shell compounds were typically 4% too high (65 crystals), and static ones under 20 were 4% off (85, mostly measured at room temperature), but no tested crystal was molecular or hydrogen-bonded."}}, "run_times": {"this_property": ["r²SCAN DFPT Γ-point phonons, permittivity and Born charges with their ground state (30 atoms, 36 k-points, further k-points of its own for the field's response): 48 s on 16 vCPUs (AMD EPYC)."]}}